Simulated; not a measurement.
{"formula": "SrTiAsO", "space_group": "P6_3mc", "property": "Bader charges", "method": {"name": "r²SCAN, with Bader's analysis of the density", "program": "our DFT code", "known_error": "In our tests on over 100 crystals, our DFT code's and VASP's mean charges of an element differed by 0.01 e in the median, and by about 0.3 e at most, in perchlorates, where our DFT code's match a calculation with all the electrons."}, "notes": ["A Bader charge is not an oxidation state: in a salt it's usually smaller, and in an alloy it also counts how the atoms share the space.", "Our own script averages the atoms' charges, and gives any maximum of the density on a bond between two like atoms of a non-metal or metalloid to those atoms.", "Electrons between the atoms, as in an electride, count as an atom's unless the density has a maximum there.", "The remaining notes are on the crystal's structure and ground state.", "r²SCAN can give a metal moments that are too large, or that the real one lacks, and can choose the wrong order."], "caution": "The crystal's structure or ground state is in some doubt; see the notes after the results.", "structure": {"cell": {"a": 4.147, "c": 11.544}, "sites": [["Sr", "2b", "1/3", "2/3", 0], ["Ti", "2a", 0, 0, 0.2307], ["As", "2b", "1/3", "2/3", 0.3079], ["O", "2a", 0, 0, 0.0751]], "relaxed_in": "r²SCAN", "starting_structure": "a calculated one from the Alexandria database"}, "values": {"mean_charges_e": {"Sr": 1.54, "Ti": 1.58, "As": -1.76, "O": -1.36}, "mean_basin_volumes_Å3": {"Sr": 18.7, "Ti": 12.3, "As": 36.9, "O": 18.1}}, "ground_state": {"method": "r²SCAN", "program": "our DFT code", "energy_above_hull_meV_per_atom": 110, "magnetic_order": "ferromagnetic", "kind_of_order_is_decided_in_this_method": false}, "notes_on_the_results": {"notes": ["The remaining notes are on the crystal's structure and ground state.", "The magnetic order is undecided, since the lowest states are too close to rank with confidence.", "A distortion to a lower symmetry shifts atoms by up to 0.01 Å, which is averaged out in the structure that is given.", "The ground state's bands, in r²SCAN, touch or overlap only slightly, and that functional can close a real gap."]}, "run_times": {"this_property": ["Our DFT code, r²SCAN single point with Bader charges (32 atoms, 144 k-points, spin-polarised): 2.2 min on 16 vCPUs (AMD EPYC)."]}}